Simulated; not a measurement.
{"formula": "Zr4CoNiP2", "space_group": "Pm", "property": "altermagnetism and spin splitting", "method": {"name": "r²SCAN", "program": "dft", "known_error": "Its classing of a given order agreed with a second analysis for all 137 antiferromagnets in our tests, so it is as sure as the calculated order and structure."}, "notes": ["The remaining notes are on the crystal's structure and ground state.", "r²SCAN puts the magnetic metals Cr, Fe and Co too low in energy beside many of their compounds, so one that has been made can seem unstable, most of all where that element is among its competing phases.", "A non-collinear magnetic order, of which none was calculated, may be lower.", "r²SCAN can give a metal moments that are too large, or that the real one lacks, and can choose the wrong order."], "structure": {"cell": {"a": 5.244, "b": 3.632, "c": 7.463, "beta": 109.93}, "sites": [["Zr", "1a", 0, 0, 0], ["Zr", "1a", 0.4911, 0, 0.4953], ["Zr", "1b", 0.0704, 0.5, 0.6491], ["Zr", "1b", 0.5568, 0.5, 0.1346], ["Co", "1a", 0.4217, 0, 0.8649], ["Ni", "1b", 0.1333, 0.5, 0.2817], ["P", "1a", 0.9232, 0, 0.3591], ["P", "1b", 0.6379, 0.5, 0.7814]], "relaxed_in": "r²SCAN", "starting_structure": "a calculated one from the Open Quantum Materials Database"}, "values": {"is_altermagnet": false, "largest_spin_moment_within_a_sphere_μB": 0.92}, "ground_state": {"method": "r²SCAN", "program": "dft", "energy_above_hull_meV_per_atom": 3, "magnetic_order": "antiferromagnetic"}, "notes_on_the_results": {"notes": ["In the calculated order, spins are opposed in all of the Co–Co pairs at 3.63 Å and in all at 5.24 Å. The real crystal's pattern can be another.", "It isn't an altermagnet, since a translation takes one spin's atoms to the other's, which makes the two spins' bands the same at every k-point. None of the orders that were searched is one."]}}